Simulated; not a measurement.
{"material": "Pb(111) on WO₂(100) (tugarinovite structure)", "family": "metal films on metallic oxides", "design": {"metal": "Pb(111)", "substrate": "WO2(100)"}, "interface": "Pb(111) on WO₂(100) (tugarinovite structure)", "metal_structure": "fcc", "model": "A clean film on a clean face, at 0 K. It is strained to a common cell with at least six of its atoms to a layer, and never to a smaller one or a multiple of that, even where the two lattices match, so it usually meets the face at many different sites. The work of adhesion is the work to part them, or twice the metal's surface energy if that is less. The contact angle follows from it by the Young–Dupré equation.", "method": "r²SCAN+rVV10 with PAW at 450 eV, in the DFT code. The learned potential PET-MAD searched for the face's reconstruction and the film's placing, and DFT relaxed the lowest that it found, with the ceramic's lower half held and the film's outer layers rigid. There is no dipole correction. Each material's crystal and surface energy, and an insulator's band edges, were calculated once beforehand, and aren't among this design's timed runs.", "check_against_measurements": {"summary": "No measurement of wetting was found for these crystals, so the values are unchecked. On insulating oxides and halides, the same method's changes were 0.73 J/m² off, against 0.84 for predicting none.", "properties": {}}, "known_limit": "There is no Hubbard U, and no spin unless the metal is a magnet, so the oxide's metal ions at the cut face may be poorly described.", "work_of_adhesion_J_per_m2": 0.78, "work_to_part_J_per_m2": 0.78, "work_to_part_before_sides_relax_J_per_m2": 0.99, "work_to_part_by_PET_MAD_J_per_m2": 0.62, "given_back_as_sides_relax_J_per_m2": {"film": 0.07, "ceramic": 0.14}, "contact_angle_degrees": 48, "metal_surface_energy_J_per_m2": 0.47, "ceramic_surface_energy_mean_of_both_faces_J_per_m2": 1.91, "first_layer_above_highest_ceramic_atom_angstrom": 2.32, "first_layer_to_nearest_ceramic_atom": {"Pb–O": {"least_angstrom": 2.56, "mean_angstrom": 2.86, "film_atoms": 8, "film_atoms_near_the_least": 6, "near_means_within_angstrom": 0.35}, "Pb–W": {"least_angstrom": 3.12, "mean_angstrom": 3.34, "film_atoms": 8, "film_atoms_near_the_least": 4, "near_means_within_angstrom": 0.35}}, "in_the_top_angstrom_of_a_cell_of_the_bare_face": "2 O and 2 W", "area_angstrom2": 83.2, "film_principal_strains": [0.0488, -0.0671], "angle_as_laid_between_film_shortest_in_plane_bond_and_face_shortest_repeat_degrees": 0.0, "k_mesh": [5, 2, 1], "crystals": ["WO₂ is indexed in P21/c, with a = 5.550 Å, b = 4.898 Å, c = 5.660 Å, β = 120.7°, as DFT relaxed it. It started from the Crystallography Open Database's entry 1548686, which PET-MAD relaxed first."], "structure_relaxed_by_PET_MAD": {"cell_angstrom": [[0.0, 5.66, 0.0], [-14.695, 0.0, 0.0], [0.0, 0.0, 30.611]], "elements": ["O", "O", "O", "O", "O", "O", "W", "W", "W", "W", "W", "W", "O", "O", "O", "O", "O", "O", "O", "O", "O", "O", "O", "O", "W", "W", "W", "W", "W", "W", "O", "O", "O", "O", "O", "O", "O", "O", "O", "O", "O", "O", "W", "W", "W", "W", "W", "W", "O", "O", "O", "O", "O", "O", "O", "O", "O", "O", "O", "O", "W", "W", "W", "W", "W", "W", "O", "O", "O", "O", "O", "O", "Pb", "Pb", "Pb", "Pb", "Pb", "Pb", "Pb", "Pb", "Pb", "Pb", "Pb", "Pb", "Pb", "Pb", "Pb", "Pb", "Pb", "Pb", "Pb", "Pb", "Pb", "Pb", "Pb", "Pb", "Pb", "Pb", "Pb", "Pb", "Pb", "Pb", "Pb", "Pb"], "positions_angstrom": [[-6.232, 4.989, 5.501], [-1.334, 4.989, 5.501], [-11.131, 4.989, 5.501], [-6.015, 2.159, 5.5], [-1.116, 2.159, 5.5], [-10.913, 2.159, 5.5], [-5.044, 0.552, 6.256], [-0.146, 0.552, 6.256], [-9.942, 0.552, 6.256], [-7.203, 3.383, 6.255], [-2.304, 3.383, 6.255], [-12.101, 3.383, 6.255], [-8.447, 1.851, 6.683], [-3.549, 1.851, 6.683], [-13.346, 1.851, 6.683], [-8.698, 4.68, 6.681], [-3.8, 4.68, 6.681], [-13.596, 4.68, 6.681], [-6.266, 3.849, 7.868], [-1.368, 3.849, 7.868], [-11.165, 3.849, 7.868], [-5.981, 1.018, 7.869], [-1.082, 1.018, 7.869], [-10.879, 1.018, 7.869], [-7.413, 2.26, 8.403], [-2.514, 2.26, 8.403], [-12.311, 2.26, 8.403], [-9.732, 5.09, 8.404], [-4.834, 5.09, 8.404], [-14.631, 5.09, 8.404], [-8.828, 3.421, 9.163], [-3.93, 3.421, 9.163], [-13.727, 3.421, 9.163], [-8.316, 0.591, 9.163], [-3.418, 0.591, 9.163], [-13.215, 0.591, 9.163], [-6.389, 2.243, 10.191], [-1.498, 2.257, 10.203], [-11.287, 2.263, 10.205], [-5.856, 5.075, 10.193], [-0.958, 5.094, 10.207], [-10.747, 5.09, 10.205], [-4.949, 3.383, 10.99], [-0.062, 3.402, 10.989], [-9.841, 3.397, 11.011], [-7.297, 0.554, 10.992], [-2.406, 0.569, 11.012], [-12.183, 0.573, 10.99], [-8.731, 1.799, 11.502], [-3.836, 1.806, 11.504], [-13.632, 1.81, 11.495], [-8.407, 4.634, 11.499], [-3.515, 4.629, 11.503], [-13.306, 4.639, 11.493], [-6.239, 0.973, 12.604], [-1.374, 0.985, 12.693], [-11.133, 0.963, 12.68], [-6.01, 3.798, 12.602], [-1.112, 3.792, 12.677], [-10.874, 3.81, 12.693], [-7.434, 5.108, 13.223], [-2.572, 5.103, 13.214], [-12.375, 5.11, 13.191], [-9.674, 2.274, 13.212], [-4.816, 2.277, 13.22], [-14.571, 2.28, 13.187], [-8.385, 3.489, 13.859], [-3.574, 3.508, 13.86], [-13.317, 3.51, 13.812], [-8.672, 0.677, 13.864], [-3.862, 0.658, 13.861], [-13.627, 0.679, 13.815], [-6.73, 8.059, 15.805], [-5.516, 5.232, 15.761], [-10.638, 8.075, 16.025], [-8.79, 5.305, 16.654], [-14.821, 8.096, 16.26], [-12.072, 5.236, 16.248], [-18.123, 8.174, 16.65], [-16.274, 5.268, 16.018], [-6.937, 5.15, 19.298], [-5.28, 7.98, 19.288], [-10.743, 5.163, 19.465], [-8.923, 8.006, 18.872], [-14.395, 5.148, 18.694], [-12.526, 7.974, 18.701], [-17.988, 5.182, 18.882], [-16.17, 8.0, 19.462], [-7.023, 7.425, 22.25], [-5.186, 4.595, 22.25], [-10.697, 7.425, 22.25], [-8.86, 4.595, 22.25], [-14.37, 7.425, 22.25], [-12.534, 4.595, 22.25], [-18.044, 7.425, 22.25], [-16.207, 4.595, 22.25], [-7.023, 9.312, 25.111], [-5.186, 6.482, 25.111], [-10.697, 9.312, 25.111], [-8.86, 6.482, 25.111], [-14.37, 9.312, 25.111], [-12.534, 6.482, 25.111], [-18.044, 9.312, 25.111], [-16.208, 6.482, 25.111]]}, "structure_relaxed_by_DFT": {"cell_angstrom": [[0.0, 5.66, 0.0], [-14.695, 0.0, 0.0], [0.0, 0.0, 30.611]], "elements": ["O", "O", "O", "O", "O", "O", "W", "W", "W", "W", "W", "W", "O", "O", "O", "O", "O", "O", "O", "O", "O", "O", "O", "O", "W", "W", "W", "W", "W", "W", "O", "O", "O", "O", "O", "O", "O", "O", "O", "O", "O", "O", "W", "W", "W", "W", "W", "W", "O", "O", "O", "O", "O", "O", "O", "O", "O", "O", "O", "O", "W", "W", "W", "W", "W", "W", "O", "O", "O", "O", "O", "O", "Pb", "Pb", "Pb", "Pb", "Pb", "Pb", "Pb", "Pb", "Pb", "Pb", "Pb", "Pb", "Pb", "Pb", "Pb", "Pb", "Pb", "Pb", "Pb", "Pb", "Pb", "Pb", "Pb", "Pb", "Pb", "Pb", "Pb", "Pb", "Pb", "Pb", "Pb", "Pb"], "positions_angstrom": [[-6.232, 4.989, 5.501], [-1.334, 4.989, 5.501], [-11.131, 4.989, 5.501], [-6.015, 2.159, 5.5], [-1.116, 2.159, 5.5], [-10.913, 2.159, 5.5], [-5.044, 0.552, 6.256], [-0.146, 0.552, 6.256], [-9.942, 0.552, 6.256], [-7.203, 3.383, 6.255], [-2.304, 3.383, 6.255], [-12.101, 3.383, 6.255], [-8.447, 1.851, 6.683], [-3.549, 1.851, 6.683], [-13.346, 1.851, 6.683], [-8.698, 4.68, 6.681], [-3.8, 4.68, 6.681], [-13.596, 4.68, 6.681], [-6.266, 3.849, 7.868], [-1.368, 3.849, 7.868], [-11.165, 3.849, 7.868], [-5.981, 1.018, 7.869], [-1.082, 1.018, 7.869], [-10.879, 1.018, 7.869], [-7.413, 2.26, 8.403], [-2.514, 2.26, 8.403], [-12.311, 2.26, 8.403], [-9.732, 5.09, 8.404], [-4.834, 5.09, 8.404], [-14.631, 5.09, 8.404], [-8.828, 3.421, 9.163], [-3.93, 3.421, 9.163], [-13.727, 3.421, 9.163], [-8.316, 0.591, 9.163], [-3.418, 0.591, 9.163], [-13.215, 0.591, 9.163], [-6.391, 2.277, 10.205], [-1.498, 2.275, 10.209], [-11.286, 2.278, 10.211], [-5.855, 5.107, 10.205], [-0.96, 5.109, 10.211], [-10.748, 5.105, 10.209], [-4.942, 3.42, 10.987], [-0.054, 3.418, 10.984], [-9.842, 3.415, 10.997], [-7.304, 0.59, 10.986], [-2.404, 0.585, 10.997], [-12.192, 0.588, 10.984], [-8.735, 1.816, 11.502], [-3.842, 1.814, 11.502], [-13.634, 1.816, 11.492], [-8.404, 4.644, 11.502], [-3.511, 4.647, 11.502], [-13.307, 4.646, 11.492], [-6.271, 1.026, 12.637], [-1.383, 1.036, 12.653], [-11.174, 1.022, 12.659], [-5.974, 3.856, 12.637], [-1.072, 3.852, 12.659], [-10.863, 3.866, 12.653], [-7.433, 5.12, 13.166], [-2.534, 5.123, 13.19], [-12.359, 5.114, 13.165], [-9.712, 2.293, 13.19], [-4.814, 2.291, 13.169], [-14.582, 2.284, 13.164], [-8.375, 3.475, 13.821], [-3.504, 3.485, 13.834], [-13.268, 3.467, 13.793], [-8.741, 0.655, 13.835], [-3.869, 0.646, 13.823], [-13.673, 0.637, 13.793], [-6.911, 8.494, 15.918], [-5.312, 5.662, 15.935], [-10.787, 8.512, 16.063], [-8.896, 5.695, 16.311], [-14.493, 8.506, 16.32], [-12.422, 5.681, 16.32], [-18.019, 8.518, 16.311], [-16.133, 5.677, 16.057], [-6.96, 5.107, 19.028], [-5.263, 7.935, 19.025], [-10.696, 5.154, 19.156], [-8.866, 7.982, 18.914], [-14.445, 5.18, 18.927], [-12.48, 8.011, 18.928], [-18.052, 5.152, 18.909], [-16.227, 7.981, 19.161], [-7.032, 7.242, 21.934], [-5.196, 4.412, 21.934], [-10.706, 7.242, 21.934], [-8.869, 4.412, 21.934], [-14.38, 7.242, 21.934], [-12.543, 4.412, 21.934], [-18.054, 7.242, 21.934], [-16.217, 4.412, 21.934], [-7.032, 9.129, 24.794], [-5.196, 6.299, 24.794], [-10.706, 9.129, 24.794], [-8.87, 6.299, 24.794], [-14.38, 9.129, 24.794], [-12.543, 6.299, 24.794], [-18.054, 9.129, 24.794], [-16.217, 6.299, 24.794]]}, "run_times": ["search of a film's placings with PET-MAD (104 atoms): 64 s on 16 vCPUs (Intel Xeon).", "r²SCAN+rVV10 relaxation of a slab, 5 runs (32 to 104 atoms): 48 to 670 s each on 16 vCPUs (AMD EPYC, Intel Xeon)."]}